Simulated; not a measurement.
{"formula": "MgTa2O6", "space_group": "P4_2/mnm", "property": "the electronic and static permittivities, Born charges and optical vibrations at Γ", "method": {"name": "the dielectric response, starting from the crystal as relaxed in r²SCANh", "program": "our DFT code", "run_in": "r²SCANh", "by_quantity": ["birefringence: r²SCANh, of the electrons alone, at long wavelengths; in size", "refractive index: r²SCANh, of the electrons alone, at long wavelengths"], "in_general": "Perturbation theory gives the electronic permittivity and, except in most magnets, the Born charges. Where it can't take the ground state's functional, another stands in. Harmonic vibrations give the ions' part. Against measurements, r²SCAN's electronic permittivity was typically 5% off (HSE06's 2%), at worst 31% high or 66% low, and the top frequency 3%. Across 120 crystals, r²SCAN's static permittivity was typically 4% off below 20, and 21% above. Our DFT code gives the electrons' response and force constants. A repeat uses VASP. Our own scripts take slopes where runs give only forces or Berry phases, impose symmetry and sum rules, find the modes, and apply Gonze and Lee's formulas.", "caveats": ["Our DFT code calculated the response to a field and the vibrations at Γ by perturbation theory in r²SCANh, for the relaxed crystal. The force constants come from a coarser k-mesh than usual, and are corrected by the change that r²SCAN shows between the two. The field's k-mesh was a little too coarse. So the response is corrected by two thirds of the change that r²SCAN shows from that mesh to a converged one, since HSE06's electronic permittivity changed by about that share in our tests.", "Those differ slightly, which adds to the error of any difference between the runs, and can by itself fail a check."]}, "structure": {"cell": {"a": 4.712, "c": 9.176}, "sites": [["Mg", "2a", 0, 0, 0], ["Ta", "4e", 0, 0, 0.3321], ["O", "4f", 0.3108, 0.3108, 0], ["O", "8j", 0.2977, 0.2977, 0.3243]], "relaxed_in": "r²SCANh", "starting_structure": "a measured one from the Crystallography Open Database"}, "values": {"electronic_permittivity": 4.45, "static_permittivity": 30.3, "refractive_index": 2.109, "birefringence": 0.094, "lowest_optical_vibration_at_Γ_in_cm⁻¹": 27, "highest_vibration_at_Γ_without_the_longitudinal_shift_in_cm⁻¹": 906, "highest_vibration_at_Γ_with_the_longitudinal_shift_in_cm⁻¹": 906}, "notes_on_the_results": {"notes": ["Our DFT code calculated the response to a field and the vibrations at Γ by perturbation theory in r²SCANh, for the relaxed crystal. The force constants come from a coarser k-mesh than usual, and are corrected by the change that r²SCAN shows between the two. The field's k-mesh was a little too coarse. So the response is corrected by two thirds of the change that r²SCAN shows from that mesh to a converged one, since HSE06's electronic permittivity changed by about that share in our tests. Uncorrected, its mean is 4.43.", "Electronic permittivity ε∞, with the ions held: 4.31 in the plane of a and b and 4.72 along c, with a mean of 4.45. Well below the gap and above the vibrations, the mean gives a refractive index of 2.109, and the birefringence is 0.094, with the higher index for a field along c.", "Born charges in e, as means over directions: Mg +2.35 (principal values +2.06, +2.47 and +2.52), Ta +7.07 (principal values +6.04, +7.50 and +7.66), O1 −2.58 (principal values −4.04, −2.41 and −1.28), O2 −2.83 (principal values −5.24, −1.90 and −1.36).", "Static permittivity, with the ions free and the cell held: 30.0 in the plane of a and b and 30.9 along c, with a mean of 30.3. Of the 25.8 that the ions add to the mean, 13.1 comes from the vibration at 216 cm⁻¹ (kinetic energy 74% O and 23% Ta) and 8.22 from that at 281 cm⁻¹ (79% O and 21% Ta). The polar vibrations' mean frequency, weighted by what each adds and taken over inverse squares, is 250 cm⁻¹.", "Optical vibrations at Γ, without the longitudinal shift, run from 27 to 906 cm⁻¹, and number 51. The lowest one's kinetic energy is 100% Ta, and the highest one's 99% O. With the field that a long polar wave brings, the polar vibrations reach 898 cm⁻¹ at most, so the highest frequency is still the 906 of one that isn't polar."]}, "run_times": {"this_calculation": ["Our DFT code, r²SCANh DFPT Γ-point phonons with their ground state (18 atoms, 18 k-points): 5.4 min on 16 vCPUs (AMD EPYC).", "Our DFT code, r²SCAN DFPT Γ-point phonons with their ground state (18 atoms, 18 k-points): 23 s on 4 vCPUs (AMD EPYC).", "Our DFT code, r²SCAN DFPT Γ-point phonons with their ground state (18 atoms, 75 k-points): 27 s on 16 vCPUs (AMD EPYC).", "Our DFT code, r²SCANh single point (18 atoms, 18 k-points): 12 s on 16 vCPUs (AMD EPYC).", "Our DFT code, r²SCANh DFPT permittivity and Born charges with their ground state (18 atoms, 18 k-points): 94 s on 16 vCPUs (Intel Xeon).", "Our DFT code, r²SCAN DFPT permittivity and Born charges with their ground state (18 atoms, 18 k-points): 29 s on 4 vCPUs (AMD EPYC).", "Our DFT code, r²SCAN DFPT permittivity and Born charges with their ground state (18 atoms, 75 k-points, 75-point k-mesh for the density and further k-points of its own for the field's response): 9 s on 16 vCPUs (AMD EPYC).", "Together these used 2.1 vCPU-hours."]}}